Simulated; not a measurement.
{"formula": "Gd2V2O7", "space_group": "Fd-3m", "property": "orbital make-up of the electronic states", "method": {"name": "r²SCAN+U (U = 1 eV on V), with Löwdin's projections of the states", "program": "our DFT code", "known_error": "In our tests on eleven compounds of Cr to Ni, VASP's U, which acts on other orbitals than our DFT code's, gave the d states 1 to 9 points more of the valence edge, in one made the lowest empty state another band's, and moved the d states' centre up by up to 0.4 eV and the anion's p down by up to 0.6 in the five where those were compared, while another choice of orbitals often changes a share by 10 to 60% of itself."}, "notes": ["Our DFT code projects the states on free atoms' orbitals, made orthogonal by Löwdin's method, and our own script averages over energy, so counts and shares are approximate.", "A shell's centre is the mean energy of the middle 80% of its filled states, over all its element's atoms, and its marks are the means around their 10% and 90% points. Its count includes its share of the bonds, so a formally empty shell has one too.", "What a shell has below the lowest energy that is counted, as in the 2s bands of N, O and F, is left out, so its count can be short.", "r²SCAN puts Gd's filled 4f states about 3 eV too high, and its empty ones too low.", "Energies are from the valence-band top, and states are counted down to −12 eV. A shell may have gaps between its marks, so its centre is a mean and needn't be a level. Weight in a distant band can pull a mark far out, and the centre too.", "The U lowers the filled states of the shell that it acts on and raises the empty ones, so these figures depend on its size.", "The shares of the highest filled and the lowest empty state are means over any states that are degenerate with them. Those within 0.3 eV can differ, since a flatter band nearby can outweigh that state.", "The rest of the states lies in shells that aren't named, such as most elements' outer s, or in no orbital, as between the atoms. Most metals' empty p shells aren't projected on, so their neighbours' counts and shares take in part of that weight.", "The d shell of Gd is wide enough to take in part of the neighbours' states, so its weight in the filled states can be too high.", "These states are calculated without spin–orbit coupling, which would split Gd 4f.", "The remaining notes are on the crystal's structure and ground state.", "In our tests on oxides, the gap in r²SCAN with a U missed measured ones by 0.5 eV on average, and was about as often too wide as too narrow.", "r²SCAN+U can choose the wrong magnetic order, or give one to a crystal that really has none."], "caution": "The crystal's structure or ground state is in some doubt; see the notes after the results.", "structure": {"origin_choice": 2, "cell": {"a": 10.087}, "sites": [["Gd", "16c", 0, 0, 0], ["V", "16d", 0.5, 0.5, 0.5], ["O", "8a", 0.125, 0.125, 0.125], ["O", "48f", 0.4221, 0.125, 0.125]], "relaxed_in": "r²SCAN+U (U = 1 eV on V)", "starting_structure": "a calculated one from the Alexandria database"}, "values": {"filled_shells": {"Gd 5d": {"electrons_per_atom": 1.1, "centre_eV": -4.22, "lower_mark_eV": -5.5, "upper_mark_eV": -2.3}, "Gd 4f": {"electrons_per_atom": 7.1, "centre_eV": -3.49, "lower_mark_eV": -4.1, "upper_mark_eV": -2.8}, "V 3d": {"electrons_per_atom": 2.9, "centre_eV": -3.43, "lower_mark_eV": -5.6, "upper_mark_eV": -0.2}, "O 2p": {"electrons_per_atom": 4.9, "centre_eV": -3.56, "lower_mark_eV": -5.4, "upper_mark_eV": -1.8}}, "shares_within_0.3_eV_of_the_valence_band_top_percent": {"V 3d": 68, "O 2p": 27, "Gd 5d": 1, "the rest": 3}, "shares_within_0.3_eV_of_the_conduction_band_bottom_percent": {"V 3d": 89, "O 2p": 8, "the rest": 2}, "shares_of_the_highest_filled_state_percent": {"V 3d": 64, "O 2p": 32, "the rest": 3}, "shares_of_the_lowest_empty_state_percent": {"V 3d": 96, "O 2p": 1, "the rest": 2}, "other_spins_edge_below_the_valence_band_top_eV": 1.25, "other_spins_edge_above_the_conduction_band_bottom_eV": 1.03, "top_and_bottom_have_opposite_spins": false}, "ground_state": {"method": "r²SCAN+U", "program": "our DFT code", "energy_above_hull_meV_per_atom": 61, "magnetic_order": "ferrimagnetic", "kind_of_order_is_decided_in_this_method": false}, "notes_on_the_results": {"notes": ["The remaining notes are on the crystal's structure and ground state.", "Learned potentials relaxed some other structures of this formula and put them higher, and DFT didn't calculate them, so one may still be lower.", "The magnetic order is undecided, since the lowest states are too close to rank with confidence.", "The electrons with a U may settle in several states, and this is the lowest that a search found in this cell."]}, "run_times": {"this_property": ["Our DFT code, r²SCAN+U single point with density of states (22 atoms, 5×5×5 k-mesh, 10×10×10 k-mesh for the density of states, spin-polarised): 2.6 min on 16 vCPUs (AMD EPYC)."]}}